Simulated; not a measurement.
{"formula": "Mn2Pd3Pt", "space_group": "Cmmm", "property": "magnetic ground state among collinear orders", "method": {"name": "r²SCAN", "program": "our DFT code", "known_error": "On metals of V to Ni other than oxides and halides in our tests, it told rightly whether a magnet has a net moment or is an antiferromagnet in 82 of 96, made strong magnets' net moments 14% too large on average, and gave moments to 13 of 22 that have no magnetic order. Its competing phases and elements may have used any of our builds. Put on one zero, their energies agreed within 0.13 meV per atom in nine of ten, but about one magnetic run in fifty ended in another state."}, "notes": ["The moments are spins alone, and a site's is that within a sphere whose radius is about 0.4 of its atom's shortest bond.", "A label such as Pd2 counts that element's sites, in the structure's order.", "The values with spin–orbit coupling rest on a further run, with no atom moved and the spins started along c. All the others leave it out.", "Plain r²SCAN's moments in the antiferromagnetic metals that we tested were about right where the measured ones are large, but 1 to 2 μB too high where those are about 2 μB or less. Plain r²SCAN also gives moments, small or large, to many metals that have no magnetic order.", "r²SCAN's large moments on Mn made several metals' volumes over 5% too large in our tests."], "caution": "Some of these results are doubtful; see the notes after them.", "values": {"magnetic_order": "antiferromagnetic", "kind_of_order_is_decided_in_this_method": true, "net_moment_μB_per_formula_unit": 0.0, "site_moments_μB": {"Mn": [4.14, -4.14], "Pd2": [0.04, -0.04]}, "with_spin_orbit": {"sizes_of_spin_moments_μB": {"Mn": 4.13}}, "without_it_on_the_same_k_points": {"sizes_of_spin_moments_μB": {"Mn": 4.14}}, "list_of_orders": [{"order": "the ground state's order (spins opposed in all of the Mn–Mn pairs at 2.94 Å and 1/3 at 3.82 Å)", "energy_meV_per_magnetic_atom": -67}, {"order": "spins opposed in all of the Mn–Mn pairs at 2.94 Å and none at 3.82 Å", "energy_meV_per_magnetic_atom": -50}, {"order": "spins opposed in all of the Mn–Mn pairs at 2.94 Å and all at 3.82 Å", "energy_meV_per_magnetic_atom": -43}, {"order": "spins opposed in all of the Mn–Mn pairs at 2.94 Å and 2/3 at 3.82 Å", "energy_meV_per_magnetic_atom": -14.0}, {"order": "parallel spins", "energy_meV_per_magnetic_atom": 0}]}, "structure": {"cell": {"a": 3.938, "b": 11.841, "c": 3.83}, "sites": [["Mn", "4i", 0, 0.3389, 0], ["Pd", "2c", 0.5, 0, 0.5], ["Pd", "4j", 0, 0.1695, 0.5], ["Pt", "2a", 0, 0, 0]], "relaxed_in": "r²SCAN", "starting_structure": "a calculated one from the Alexandria database"}, "ground_state": {"method": "r²SCAN", "program": "our DFT code", "energy_above_hull_meV_per_atom": 27}, "repeats": [{"of": "relaxation and ground state", "report": ["VASP relaxed Mn₂Pd₃Pt again in r²SCAN, from our DFT code's structure but with its own starting spins, with VASP's own PAW files and energies of the elements. Our DFT code's values are in brackets.", "It has space group Cmmm, with a = 3.937 Å (3.938 Å), b = 11.867 Å (11.841 Å), c = 3.831 Å (3.830 Å), and no atom shifted by more than 0.001 Å within the cell.", "Formation energy: −0.472 eV per atom (−0.470).", "Volume: 14.92 Å³ per atom (14.88).", "Gap: 0.00 eV (0.00).", "Net moment: 0.00 μB per formula unit (0.00).", "Largest site moment: 4.15 μB (4.14).", "Magnetism: antiferromagnetic, with no net moment. Spins are opposed in all of the Mn–Mn pairs at 2.89 Å and in 1/3 at 3.83 Å. The spins form alternating (010) layers, 2.1 to 3.8 Å apart. The moments within atomic spheres, whose radii are about 0.4 of each atom's shortest bond and so grow with it, are Mn ±4.15, Pd2 ±0.04 μB.", "This is the lowest state found from 12 collinear starts. On the structure relaxed from parallel spins, rougher runs with fewer k-points give the states these energies in meV per Mn, by the share of Mn–Mn pairs that are opposed: this order (all at 2.94 Å and 1/3 at 3.82 Å), −55; all at 2.94 Å and none at 3.82 Å, −49; all at 2.94 Å and all at 3.82 Å, −41; half at 2.94 Å and none at 3.82 Å, −11.2; parallel, 0. With each relaxed and with the full k-points, this state lies 71 meV per Mn below parallel spins. The list leaves out further states, from −10.4 up."], "run_times": {"this_calculation": ["VASP, r²SCAN single point, 7 runs (6 atoms, spin-polarised, light settings): from 4.5 min (75 k-points) to 11 min (432 k-points) on 4 vCPUs (AMD EPYC), summing to 54 min.", "VASP, r²SCAN single point, 12 runs (spin-polarised): from 4.1 min (6 atoms, 480 k-points) to 18 min (12 atoms, 270 k-points, light settings) on 16 vCPUs, summing to 2.1 h.", "The learned potential PET-OMat, finite-difference Hessian to precondition DFT's relaxation, 3 runs (6 atoms): 9 to 11 s each on 4 vCPUs (AMD EPYC), summing to 30 s.", "VASP, r²SCAN relaxation, 3 runs (6 atoms, spin-polarised): from 5.4 min (216 k-points, 3 steps) to 7.2 min (480 k-points, 2 steps) on 16 vCPUs, summing to 18 min.", "VASP, r²SCAN single point with band energies (6 atoms, 480 k-points, bands at 238 k-points, spin-polarised): 10 min on 16 vCPUs (AMD EPYC).", "Together these used 45 vCPU-hours."]}}], "notes_on_the_results": {"notes": ["By their coarse meshes of k-points, the list's energies can be several meV off.", "Spins are opposed in all of the Mn–Mn pairs at 2.88 Å and in all at 3.81 Å. The spins form alternating (010) layers, 2.1 to 3.8 Å apart.", "This is the lowest state found from 12 collinear starts. The list's distances and energies, per Mn, are from rougher runs with fewer k-points, on the structure relaxed from parallel spins. With the two compared states relaxed and with the full k-points, this state lies 68 meV per Mn below parallel spins. The list leaves out further states, from −13.8 up."]}}